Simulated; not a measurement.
{"formula": "ZrTiMo14", "space_group": "Cmmm", "property": "plasma frequency and Fermi velocity", "method": {"name": "r²SCAN", "program": "The DFT code and BoltzTraP2 26.3.1", "known_error": "In our tests on 28 metals, its plasma frequencies missed the measured ones by 13% in the median and were mostly too high, most of all in the magnets Fe and FeSn, at 1.7 and 2.6 times the measured."}, "notes": ["BoltzTraP2 interpolated the bands from 2496 irreducible k-points. The sums over the Fermi surface are at 300 K, without spin–orbit coupling. The plasma frequency is Drude's, unscreened. All electrons are taken to have one mean free path λ, which isn't calculated. Correlations that make electrons heavier are left out."], "values": {"plasma_frequency_eV": 6.07, "rms_fermi_velocity_1e5_m_per_s": 6.84, "resistivity_times_mean_free_path_1e-16_ohm_m2": 9.99, "lowest_plasma_frequency_eV": 5.68, "highest_plasma_frequency_eV": 6.42, "resistivity_times_mean_free_path_along_best_axis_1e-16_ohm_m2": 9.06, "resistivity_times_mean_free_path_along_worst_axis_1e-16_ohm_m2": 11.7}, "structure": {"cell": {"a": 6.332, "b": 8.976, "c": 8.975}, "sites": [["Zr", "2a", 0, 0, 0], ["Ti", "2b", 0.5, 0, 0], ["Mo", "2c", 0.5, 0, 0.5], ["Mo", "2d", 0, 0, 0.5], ["Mo", "4e", 0.25, 0.25, 0], ["Mo", "4f", 0.25, 0.25, 0.5], ["Mo", "8n", 0, 0.2519, 0.2513], ["Mo", "8o", 0.2522, 0, 0.2583]], "relaxed_in": "r²SCAN", "starting_structure": "a calculated one from the Alexandria database"}, "ground_state": {"method": "r²SCAN", "program": "dft", "energy_above_hull_meV_per_atom": 39, "magnetic_order": "none"}, "notes_on_the_results": {"notes": ["The plasma frequency is 6.42 eV along a, 6.09 along b and 5.68 along c, with a root mean square of 6.07. On their own k-mesh, these sums have 0.48 states per eV and atom at the Fermi level.", "The resistivity times λ is 9.06 × 10⁻¹⁶ Ω m² along a, 9.59 along b and 11.7 along c, with a harmonic mean of 9.99."]}, "run_times": {"this_property": ["r²SCAN single point with band energies, 13 runs (16 atoms, 180 k-points): from 13 s (bands at 64 k-points) to 53 s (bands at 489 k-points) on 16 vCPUs (AMD EPYC), summing to 8.0 min.", "BoltzTraP2, band interpolation and Boltzmann transport, 5 runs (16 atoms, 18 bands): from 9 s (64 irreducible k-points) to 60 s (2,496 irreducible k-points) on 4 vCPUs (AMD EPYC), summing to 1.9 min.", "Together these used 2.3 vCPU-hours."]}}